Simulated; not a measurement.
{"formula": "GdFeO3", "space_group": "Pnma", "property": "the electronic and static permittivities, Born charges and optical vibrations at Γ", "method": {"name": "the dielectric response, starting from the crystal as relaxed in r²SCAN+D4", "program": "our DFT code", "run_in": "PBEsol+U", "as_run": ["Perturbation theory here doesn't take r²SCAN+D4 with spin, so the crystal was relaxed again in PBEsol+U, with a U of 3.5 eV on Fe. Its cell is then 0.1% smaller, and its gap on the k-mesh is 2.03 eV."], "in_general": "Perturbation theory gives the electronic permittivity and Born charges, without dispersion corrections. Where it can't take the ground state's functional, the crystal is relaxed in another. Harmonic vibrations give the ions' part. Against measurements, r²SCAN's electronic permittivity was typically 5% off (HSE06's 2%), at worst 31% high or 66% low, and the top frequency 3%. Across 120 crystals, r²SCAN's static permittivity was typically 4% off below 20, and 21% above. Our DFT code gives the electrons' response and force constants. A repeat uses VASP. Our own scripts take slopes where VASP gives only forces or Berry phases, impose symmetry and sum rules, find the modes, and apply Gonze and Lee's formulas.", "caveats": ["In our tests on other crystals, without a U, PBEsol's electronic permittivity was typically 10% above measurement, and more at narrow gaps."]}, "notes": ["Our DFT code calculated the response to a field and the vibrations at Γ by perturbation theory in PBEsol+U, for the relaxed crystal, in its magnetic order and averaged over that order's domains."], "values": {"electronic_permittivity": 6.77, "static_permittivity": 29.6, "refractive_index": 2.601, "birefringence": 0.068, "lowest_optical_vibration_at_Γ_in_cm⁻¹": 79, "highest_vibration_at_Γ_without_the_longitudinal_shift_in_cm⁻¹": 621, "highest_vibration_at_Γ_with_the_longitudinal_shift_in_cm⁻¹": 621}, "structure": {"cell": {"a": 5.605, "b": 7.64, "c": 5.321}, "sites": [["Gd", "4c", 0.065, 0.25, 0.4831], ["Fe", "4a", 0, 0, 0], ["O", "4c", 0.4668, 0.25, 0.6026], ["O", "8d", 0.1984, 0.5532, 0.6965]], "relaxed_in": "r²SCAN+D4", "starting_structure": "a measured one from the Crystallography Open Database"}, "notes_on_the_results": {"notes": ["Perturbation theory here doesn't take r²SCAN+D4 with spin, so the crystal was relaxed again in PBEsol+U, with a U of 3.5 eV on Fe. Its cell is then 0.1% smaller, and its gap on the k-mesh is 2.03 eV. In our tests on other crystals, without a U, PBEsol's electronic permittivity was typically 10% above measurement, and more at narrow gaps.", "Electronic permittivity ε∞, with the ions held: 6.97 along a, 6.61 along b and 6.72 along c, with a mean of 6.77. Well below the gap and above the vibrations, the mean gives a refractive index of 2.601, and the birefringence is 0.068.", "Born charges in e, as means over directions: Gd +4.04, Fe +4.12, O1 −2.74 (principal values −3.31, −2.91 and −1.99), O2 −2.71 (principal values −3.45, −2.44 and −2.23).", "Static permittivity, with the ions free and the cell held: 28.3 along a, 29.9 along b and 30.7 along c, with a mean of 29.6. Of the 22.9 that the ions add to the mean, 3.36 comes from the vibration at 239 cm⁻¹ (kinetic energy 63% Fe and 35% O), 2.93 from that at 296 cm⁻¹ (61% Fe and 36% O) and 2.87 from that at 230 cm⁻¹ (54% O and 44% Fe). The lowest vibration that adds 0.1 or more is at 153 cm⁻¹ (34% Fe, 33% Gd and 33% O), and adds 2.43. The polar vibrations' mean frequency, weighted by what each adds and taken over inverse squares, is 220 cm⁻¹.", "Optical vibrations at Γ, without the longitudinal shift, run from 79 to 621 cm⁻¹, and number 57. The lowest one's kinetic energy is 82% Gd and 10% O, and the highest one's 100% O. With the field that a long polar wave brings, the polar vibrations reach 605 cm⁻¹ at most, so the highest frequency is still the 621 of one that isn't polar."]}, "run_times": {"this_calculation": ["Our DFT code, PBEsol+U single point (20 atoms, 36 k-points, spin-polarised): 27 s on 4 vCPUs (AMD EPYC).", "Our DFT code, PBEsol+U single point (20 atoms, 180 k-points, spin-polarised): 37 s on 16 vCPUs (AMD EPYC).", "Our DFT code, PBEsol+U relaxation (20 atoms, 36 k-points, spin-polarised, 7 steps): 39 s on 16 vCPUs (AMD EPYC).", "Our DFT code, PBEsol+U single point with band energies, 2 runs (20 atoms, 180 k-points, spin-polarised): 50 s (bands at 5 k-points) and 77 s (bands at 102 k-points) on 16 vCPUs (AMD EPYC).", "Our DFT code, PBEsol+U DFPT Γ-point phonons, permittivity and Born charges with their ground state (20 atoms, 72 k-points, 288-point k-mesh for the field's response in a reduced basis, spin-polarised): 37 min on 16 vCPUs (AMD EPYC).", "Together these used 11 vCPU-hours."]}}